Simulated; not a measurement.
{"formula": "CsV2SbO8", "space_group": "P-3", "property": "band gap", "method": {"name": "HSE06, without phonons or spin–orbit coupling, but for the values that name the coupling", "program": "dft"}, "notes": ["HSE06's band edges were sought on its k-mesh, at points where the ground state's bands lie at or near their edges, and where its own levels pointed to a narrower gap. So a place that symmetry doesn't fix is usually taken from those bands, and is only rough.", "The change that spin–orbit coupling makes to the gap is from HSE06 made self-consistent with it.", "Coordinates of k are in the reciprocal axes of the conventional cell."], "structure": {"cell": {"a": 5.348, "c": 8.434}, "sites": [["Cs", "1a", 0, 0, 0], ["V", "2d", "1/3", "2/3", 0.3004], ["Sb", "1b", 0, 0, 0.5], ["O", "2d", "1/3", "2/3", 0.1092], ["O", "6g", 0.067, 0.3238, 0.3619]], "relaxed_in": "r²SCAN", "starting_structure": "a calculated one from the Alexandria database"}, "values": {"band_gap_eV": 4.46, "gap_type": "indirect", "valence_top_at": "A", "conduction_bottom_at": "near k = (0.67, −0.33, 0.35)", "least_direct_gap_eV": 4.59, "least_direct_gap_at": "near k = (0.6, −0.4, 0.1)", "band_gap_with_spin_orbit_eV": 4.45, "least_direct_gap_with_spin_orbit_eV": 4.59}, "ground_state": {"method": "r²SCAN", "program": "dft", "energy_above_hull_meV_per_atom": 6, "band_gap_eV": 3.3, "band_gap_with_spin_orbit_eV": 3.29, "magnetic_order": "none"}, "notes_on_the_results": {"notes": ["The remaining notes are on the crystal's structure and ground state.", "The crystal lies 6 meV per atom above another structure of this formula, one built by analogy with a form of KV₂SbO₈, in space group C2/m."], "on_the_method": {"known_error": "In our tests on 35 oxides of early transition metals to which it gave over 4 eV, HSE06's gap was always wider than the measured one, mostly an edge of absorption, by 1.0 eV on average."}}, "run_times": {"this_property": ["HSE06 single point with band energies, 2 runs (12 atoms, bands at 2 k-points): 13 s (18 k-points) and 23 s (24 k-points) on 16 vCPUs (Intel Xeon).", "HSE06+SOC single point with band energies (12 atoms, 18 k-points, bands at 2 k-points): 39 s on 16 vCPUs (AMD EPYC).", "Together these used 20 vCPU-minutes."]}}